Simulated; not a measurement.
{"reaction": "ScCp2(SH) → ScCp2 + SH", "what": "Loss of SH from bis(cyclopentadienyl)(sulfanyl)scandium as a radical, in the gas", "ligands": {"Cp": "cyclopentadienyl", "SH": "sulfanyl"}, "about": "Each species is calculated as one uncharged molecule in vacuum, in its lowest form found, whatever its form in a real solid, liquid or vapour. Molecules are chosen to fill series, and some have never been made.", "series": ["Loss of SH from MCp2(SH) as a radical, in the gas", "Loss of X from ScCp2X as a radical, in the gas", "Loss of SH from Sc(SH)Z2 as a radical, in the gas"], "method": {"program": "The DFT code, in Gaussian basis sets, with all electrons and scalar relativity (X2C).", "structures": "Shapes, conformers and spins were searched with the learned potential OrbMol-v2. The lowest few of each spin were then relaxed in PBE0-D3(BJ), which also gave the harmonic vibrations. That used x2c-TZVPPall on C and H, and the energies' basis on other atoms.", "energies": "Single points on those structures, each with a search for lower electronic states, in x2c-TZVPPall (quadruple zeta from K on) with added diffuse functions, and with no counterpoise correction. Open shells are unrestricted, and so is a singlet where that lowers it. Each species has the spin that is lowest in ωB97M-V, which is the main method. ωB97M(2) is a double hybrid. Its second-order term can fail badly for a partly filled d shell, above all in the first row.", "CCSD(T)": "On restricted Hartree–Fock orbitals, in x2c-TZVPPall, plus MP2's change on going to x2c-QZVPPall with added diffuse functions. Hf to Hg instead have cc-pwCVTZ-PP and cc-pwCVQZ-PP, with core potentials. The valence is correlated, with any shells just under it, and the rest is frozen. It isn't extrapolated to a complete basis.", "thermal_terms": "An ideal gas at 1 bar, of rigid rotors with PBE0-D3(BJ)'s unscaled harmonic vibrations. The entropy of modes under about 100 cm⁻¹ is damped by Grimme's formula. Only one conformer counts, so entropies and free energies of floppy molecules are rough. All the methods share these terms, and the spin–orbit shift.", "charges_and_bond_orders": "Intrinsic charges and spin populations come from the DFT code's own form of intrinsic atomic orbitals, and bond orders are Wiberg–Mayer indices in similar orbitals.", "spin_orbit_coupling": "Only degenerate radicals' first-order lowering is counted, from their PBE0 orbitals, or for a free atom from the DFT code's built-in PBE atom."}, "check_against_measurements": "This reaction counts as unchecked, as the check had too few cases like it. On 30 measured transition metals' bond enthalpies (nearly all to F, Cl or methyl, and none of them to Zr or Hf), ωB97M-V is off by a mean of 18 kJ/mol (4.8%), and passes the marks that were set beforehand.", "check_of_the_search": "Of 139 random reactions that were searched again, with 2.5 times the effort and other random starts, 0 of 263 species and 2 of 32 saddles came out over 4 kJ/mol lower. The largest fall in a barrier was 41 kJ/mol (13%). The reaction enthalpies moved by a mean of 0.1 kJ/mol (0.04%). That leaves out 1 whose repeat hadn't ended.", "products_less_reactants": {"enthalpy_at_298_K_kJ_per_mol": {"ωB97M-V": 371.5, "PBE0-D3(BJ)": 371.4, "r²SCAN-D4": 376.8, "ωB97M(2)": 387.8, "CCSD(T)": 386.5}, "agreement": "The 5 values agree on its sign. They span 16 kJ/mol, or 4% of ωB97M-V's.", "its_parts_kJ_per_mol": {"ωB97M-V electronic energy": 385.4, "spin–orbit shift": -2.9, "PBE0-D3(BJ) zero-point energy": -17.0, "heating to 298 K": 6.0}, "PBE0-D3(BJ)_entropy_at_298_K_J_per_mol_K": 164, "ωB97M-V_Gibbs_energy_at_1_bar_kJ_per_mol": {"298 K": 323, "500 K": 290, "700 K": 259}, "D3(BJ)_dispersion's_part_of_PBE0's_value_kJ_per_mol": 17.6}, "the_broken_bond_in_PBE0-D3(BJ)": {"ligand": "SH", "distances_Å": {"Sc–S": 2.441}, "bond_order": 0.89, "relaxed_force_constant_N_per_m": 144, "ligand's_intrinsic_charge_e": -0.44, "ligand's_Bader_charge_e": -0.67, "electronic_energy_to_part_the_unrelaxed_fragments_kJ_per_mol": 401, "their_relaxation_afterwards_kJ_per_mol": {"the rest": -16, "the ligand": 0}}, "ceilings_on_the_rate": {"method": "A rough ceiling, as no path was searched: the equilibrium constant, times the rate at which the two products would rejoin if every collision of hard spheres 5 Å across did so, and at most kT/h. A barrier to rejoining, a change of spin or the need to line up makes the real rate lower, perhaps by powers of ten. It's the forward rate alone, in the high-pressure limit, so a small molecule at a reactor's pressure can be far slower, and a surface far faster. The rates aren't checked against measurements, and an error of 10 kJ/mol changes one 8-fold at 300 °C. The methods share their entropies, whose error can be tenfold too, and isn't in the spread.", "200 °C": {"log10_of_the_rate_per_s": {"ωB97M-V": -22.7, "PBE0-D3(BJ)": -22.6, "r²SCAN-D4": -23.2, "ωB97M(2)": -24.5, "CCSD(T)": -24.3}, "spread_across_methods_in_powers_of_ten": 1.8, "in_ωB97M-V": {"set_by": "the products' parting", "ΔH_kJ_per_mol": 372, "log10_of_the_prefactor_of_exp(−ΔH/RT)_per_s": 18.4}}, "300 °C": {"log10_of_the_rate_per_s": {"ωB97M-V": -15.6, "PBE0-D3(BJ)": -15.6, "r²SCAN-D4": -16.1, "ωB97M(2)": -17.1, "CCSD(T)": -16.9}, "spread_across_methods_in_powers_of_ten": 1.5, "in_ωB97M-V": {"set_by": "the products' parting", "ΔH_kJ_per_mol": 371, "log10_of_the_prefactor_of_exp(−ΔH/RT)_per_s": 18.3}}, "400 °C": {"log10_of_the_rate_per_s": {"ωB97M-V": -10.6, "PBE0-D3(BJ)": -10.6, "r²SCAN-D4": -11.0, "ωB97M(2)": -11.9, "CCSD(T)": -11.8}, "spread_across_methods_in_powers_of_ten": 1.3, "in_ωB97M-V": {"set_by": "the products' parting", "ΔH_kJ_per_mol": 371, "log10_of_the_prefactor_of_exp(−ΔH/RT)_per_s": 18.2}}}, "species": [{"species": "ScCp2(SH)", "name": "bis(cyclopentadienyl)(sulfanyl)scandium", "formula": "C10H11SSc", "spin": "singlet", "starts_relaxed": {"by the learned potential": 32, "by DFT, until clearly higher": 2}, "in_PBE0-D3(BJ)": {"bonds_to_the_centre": [{"ligand": "Cp", "count": 2, "binds": "by 5 of its 5 possible donor atoms", "distances_Å": {"Sc–C": [2.443, 2.453, 2.453, 2.457, 2.462]}, "sum_of_those_bonds'_orders": 1.08, "ligand's_intrinsic_charge_e": -0.38}, {"ligand": "SH", "count": 1, "distances_Å": {"Sc–S": 2.441}, "bond_order": 0.89, "relaxed_force_constant_N_per_m": 144, "ligand's_intrinsic_charge_e": -0.44}], "angles_degrees": {"Cp–Sc–Cp": [138], "Cp–Sc–S": [107, 114]}, "centre's_charge_e": {"intrinsic": 1.23, "Bader": 1.81}, "dipole_moment_D": 3.19, "highest_filled_level_eV": -6.59, "orbital_gap_eV": 4.99, "zero_point_energy_kJ_per_mol": 468.2, "entropy_at_298_K_J_per_mol_K": 453, "strongest_harmonic_infrared_bands_[cm⁻¹,km/mol]": [[408, 37], [416, 47], [810, 278], [818, 87], [1042, 57]], "atoms_Å": "Sc 0.000 0.000 0.000; C 0.292 2.428 0.191; C 1.350 1.824 0.904; C 2.168 1.147 -0.025; C 1.608 1.321 -1.306; C 0.450 2.118 -1.173; H -0.513 3.010 0.614; H 1.515 1.880 1.970; H 3.065 0.592 0.203; H 1.998 0.919 -2.230; H -0.211 2.417 -1.971; C 1.304 -1.634 1.300; C 1.024 -2.226 0.052; C -0.372 -2.425 -0.033; C -0.953 -1.949 1.159; C 0.083 -1.455 1.981; H 2.279 -1.360 1.669; H 1.751 -2.489 -0.702; H -0.904 -2.851 -0.871; H -2.005 -1.946 1.395; H -0.038 -1.023 2.963; S -2.197 0.415 -0.981; H -2.808 -0.757 -0.754"}}, {"species": "ScCp2", "name": "bis(cyclopentadienyl)scandium", "formula": "C10H10Sc", "spin": "doublet", "⟨S²⟩_in_ωB97M-V": 0.751, "starts_relaxed": {"by the learned potential": 32, "by DFT, until clearly higher": 2}, "in_PBE0-D3(BJ)": {"bonds_to_the_centre": [{"ligand": "Cp", "count": 2, "binds": "by 5 of its 5 possible donor atoms", "distances_Å": {"Sc–C": [2.399, 2.401, 2.453, 2.457, 2.49]}, "sum_of_those_bonds'_orders": 1.05, "ligand's_intrinsic_charge_e": -0.58}], "angles_degrees": {"Cp–Sc–Cp": [179]}, "centre's_charge_e": {"intrinsic": 1.16, "Bader": 1.52}, "centre's_intrinsic_spin_population": 0.86, "dipole_moment_D": 0.36, "highest_filled_level_eV": -3.63, "orbital_gap_eV": 2.68, "zero_point_energy_kJ_per_mol": 435.0, "entropy_at_298_K_J_per_mol_K": 422, "strongest_harmonic_infrared_bands_[cm⁻¹,km/mol]": [[394, 21], [748, 80], [790, 176], [1004, 65], [1029, 53]], "atoms_Å": "Sc 0.000 0.000 0.000; C -1.691 0.811 1.496; C -2.271 -0.244 0.739; C -1.635 -1.451 1.122; C -0.672 -1.145 2.106; C -0.701 0.245 2.338; H -1.988 1.849 1.474; H -3.087 -0.151 0.038; H -1.858 -2.436 0.740; H -0.018 -1.855 2.593; H -0.088 0.781 3.047; C 0.988 1.532 -1.558; C 2.082 0.999 -0.831; C 2.183 -0.373 -1.136; C 1.160 -0.701 -2.049; C 0.415 0.475 -2.316; H 0.682 2.568 -1.576; H 2.735 1.550 -0.170; H 2.915 -1.058 -0.733; H 0.986 -1.676 -2.480; H -0.405 0.562 -3.012"}}, {"species": "SH", "name": "sulfanyl radical", "formula": "HS", "smiles": "[SH]", "spin": "doublet", "⟨S²⟩_in_ωB97M-V": 0.753}], "run_times": ["search over shapes, conformers and spins, with the learned potential OrbMol-v2, 3 runs (2 to 23 atoms): 11 to 228 s each on 4 vCPUs (AMD EPYC).", "PBE0-D3(BJ) relaxations and vibrations, in the DFT code (23 atoms): 318 s on 16 vCPUs (AMD EPYC).", "single points in four functionals, with PBE0's charges and bond orders, in the DFT code (23 atoms): 138 s on 16 vCPUs (AMD EPYC).", "PBE0-D3(BJ) relaxations and vibrations, in the DFT code (21 atoms): 555 s on 8 vCPUs (AMD EPYC).", "single points in four functionals, with PBE0's charges and bond orders, in the DFT code (21 atoms): 391 s on 8 vCPUs (AMD EPYC).", "PBE0-D3(BJ) relaxations and vibrations, in the DFT code (2 atoms): 5 s on 4 vCPUs (AMD EPYC).", "single points in four functionals, with PBE0's charges and bond orders, in the DFT code (2 atoms): 8 s on 4 vCPUs (AMD EPYC).", "CCSD(T) in a triple-zeta basis, and MP2 in a quadruple-zeta one, in the DFT code, 2 runs (21 to 23 atoms): 33 to 139 s each on one H200.", "CCSD(T) in a triple-zeta basis, and MP2 in a quadruple-zeta one, in the DFT code (2 atoms): 4 s on 4 vCPUs (AMD EPYC).", "PBE0-D3(BJ) single points of the two unrelaxed fragments, in the DFT code (21 atoms): 29 s on 8 vCPUs (AMD EPYC)."]}